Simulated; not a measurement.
{"formula": "EuH2", "space_group": "Pnma", "property": "band gap and magnetic moments under pressure", "method": {"name": "r²SCAN, from cells of slightly less and more volume with the shape and atoms relaxed, at 0 K", "program": "dft", "known_error": "In our tests of r²SCAN on nine mostly stiff crystals without moments, the gap's dE/d ln V was on average 1.0 eV from the measured one and its dE/dP 7 meV per GPa, though a soft crystal's error per GPa can be many times that, and those tests say nothing of a magnet's slopes."}, "notes": ["The remaining notes are on the crystal's structure and ground state.", "r²SCAN can make the volume of a compound of divalent Eu 5% too small.", "r²SCAN puts europium's filled 4f states too high, so the real gap may be much wider than r²SCAN's.", "r²SCAN can choose the wrong magnetic order, or give one to a crystal that really has none."], "caution": "Some of these results are doubtful; see the notes after them.", "values": {"gap_slope_with_pressure_meV_per_GPa": -15.2, "gap_slope_with_log_volume_eV": 0.68, "least_direct_gap_slope_with_log_volume_eV": 0.63, "log_moment_slope_with_log_volume": 0.0, "hydrostatic_bulk_modulus_GPa": 44.8}, "structure": {"cell": {"a": 6.109, "b": 3.709, "c": 7.076}, "sites": [["Eu", "4c", 0.2418, 0.25, 0.115], ["H", "4c", 0.3568, 0.25, 0.4309], ["H", "4c", 0.4687, 0.25, 0.82]], "relaxed_in": "r²SCAN", "starting_structure": "a measured one, of the deuterated compound, from the Crystallography Open Database"}, "measured": ["The measured bulk modulus is 39.9 GPa, by compression in helium (quoted by Jaroń et al., Inorganic Chemistry, 2022).", "A bulk modulus that is fitted to volumes under pressure depends on how fast the fit lets it rise with pressure, and can be off by several per cent. At room temperature it also tends to lie below its value at 0 K."], "ground_state": {"method": "r²SCAN", "program": "dft", "energy_above_hull_meV_per_atom": 0, "band_gap_eV": 0.4, "magnetic_order": "ferromagnetic"}, "notes_on_the_results": {"notes": ["With 2% less and more volume (steps of 0.02 in ln V), and the shape and atoms relaxed, in the same magnetic order, the pressure changes by +0.93 and −0.86 GPa, which is a bulk modulus of 44.8 GPa. Each 1% of volume changes a by 0.41%, b by 0.31% and c by 0.28%.", "The r²SCAN gap changes by −14 meV when squeezed and by +13 meV when stretched, so dE/d ln V is 0.68 eV and dE/dP is −15.2 meV per GPa.", "The least direct gap changes by −13 meV when squeezed and by +12 meV when stretched, so its dE/d ln V is 0.63 eV and its dE/dP is −14.1 meV per GPa.", "The integral of the spin density's size, which is 2.37 μB per atom, changes by −0.01% when squeezed and by +0.01% when stretched, so d ln m/d ln V is 0.00. The net moment doesn't change.", "A slope of under 1 eV in the volume is within the method's error, so even its sign is unsure.", "The remaining notes are on the crystal's structure and ground state.", "Its volume ends 6% smaller than in the measured structure from which it began, which is beyond the usual error.", "Learned potentials relaxed some other structures of this formula and put them higher, and DFT didn't calculate them, so one may still be lower."]}, "run_times": {"this_property": ["r²SCAN relaxation in a fixed cell, 8 runs (12 atoms, 240 k-points, spin-polarised): from 11 s (1 step) to 22 s (3 steps) on 16 vCPUs (AMD EPYC), summing to 2.1 min.", "r²SCAN single point with band energies, 3 runs (12 atoms, 240 k-points, spin-polarised): from 10 s (bands at 62 k-points) to 14 s (bands at 63 k-points) on 16 vCPUs (AMD EPYC), summing to 35 s.", "Together these used 44 vCPU-minutes."]}}